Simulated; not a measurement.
{"formula": "LiTlNiF6", "space_group": "P4_2nm", "property": "band gap", "method": {"name": "HSE06, without phonons or spin–orbit coupling, but for the values that name the coupling", "program": "dft", "known_error": "In our tests on 44 magnetic insulators of 3d metals, HSE06 missed the measured gap, mostly an edge of absorption, by 0.7 eV on average, and was usually too wide."}, "notes": ["Whether the gap is direct is judged in the zone of the magnetic cell, which is twice as large as the crystal's primitive cell and folds its bands.", "Excitations within a partly filled d shell can absorb light far below this gap.", "That is with the moments along c, and is only an estimate, since a magnet's band edges may be other states in the two methods.", "The remaining notes are on the crystal's structure and ground state.", "r²SCAN+U can choose the wrong magnetic order, or give one to a crystal that really has none."], "structure": {"cell": {"a": 4.814, "c": 9.574}, "sites": [["Li", "2a", 0, 0, 0], ["Tl", "2a", 0, 0, 0.3331], ["Ni", "2a", 0, 0, 0.6673], ["F", "4c", 0.1826, 0.1826, 0.8319], ["F", "4c", 0.1991, 0.1991, 0.5119], ["F", "4c", 0.2053, 0.2053, 0.1594]], "relaxed_in": "r²SCAN+U (U = 2.4 eV on Ni)", "starting_structure": "a calculated one from the Alexandria database"}, "values": {"band_gap_eV": 3.82, "gap_type": "indirect, but nearly direct", "least_direct_gap_eV": 3.83, "band_gap_with_spin_orbit_eV": 3.8, "sizes_of_the_largest_moments_within_atomic_spheres_μB": {"Ni": 1.76}}, "ground_state": {"method": "r²SCAN+U", "program": "dft", "energy_above_hull_meV_per_atom": 27, "band_gap_eV": 2.91, "band_gap_with_spin_orbit_eV": 2.89, "magnetic_order": "antiferromagnetic"}, "notes_on_the_results": {"notes": ["The gap with spin–orbit coupling is HSE06's, less the 0.02 eV that the coupling takes from the gap in r²SCAN+U on this structure."]}, "run_times": {"this_property": ["HSE06 single point with band energies (36 atoms, 45 k-points, bands at 7 k-points, spin-polarised): 2.0 min on 32 vCPUs (AMD EPYC)."]}}